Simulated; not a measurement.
{"what": "Modifying a surface, as before an etch: added F, on bare Ir(111)", "coverage": "3 F atoms in the cell, which is 3.9 per nm², or 1/4 for each (1×1) cell of the unreconstructed face", "series": "The coverage changes, through 1, 3, 4, 6, 9, 12 and 18 in the cell.", "method": "Plane-wave PAW DFT in our DFT code, with a smooth cutoff centred on 570 eV, a shifted 4×4 mesh, a dipole correction, and Gaussian smearing of 0.2 eV, extrapolated to zero. Slabs and gases were relaxed in r²SCAN+rVV10. RPBE and rev-vdW-DF2 are single points on the r²SCAN+rVV10 structures and lattice, and of those only rev-vdW-DF2 has dispersion. The cell keeps the untreated lattice, so a modified layer can be strained. Energies have no zero-point, thermal or spin–orbit terms, and none is a barrier. Each slab's energy had a search for lower electronic states, spin-polarised ones included. Each gas is the lowest of a few shapes, in each functional's own lowest spin, which needn't be the measured ground state.", "starting_surface": "Ir₆₀, over 76.4 Å². The slab was cut from the bulk crystal, with 5 atomic layers. The lowest 2 are held at the bulk's places.", "search": "Basin hopping with short anneals, on the learned potentials PET-MAD-XS and PET-MAD-S (1.6), which have no spin, tried 7,427 structures, with the added atoms on the surface, in its bonds and beneath it. The lowest structures with other added elements were also tried here, first on a learned potential. The surface's own atoms could move, but none was added or lost. A structure didn't count if a molecule had come off, if two like added atoms had bonded, if one lay among the held atoms, or if it stood over 6 Å above the starting top. DFT calculated 16 of them and relaxed 5, with PET-MAD-S choosing the optimiser's steps. DFT ranked them without spin, apart from the few that had a search for lower states. The lowest in this cell needn't be the real surface's form, nor one that it can reach.", "known_errors": "This kind's check against measurements passed for structures, and missed for energies and levels. In r²SCAN+rVV10, 25 bond lengths of adatoms on metals, Si and Ge were off by a mean 1.3% (0.03 Å), and the commonest site was right in all 30 layers, though for I on Ni(100) the lowest structure was a rebuilt one, and not the measured overlayer. It overbound H, O, Cl and I on metals by a mean 12% of the bond to the free atom (0.41 eV in 14 cases, against a mark of 8%), and by 28% in the four with a halogen. On those 14, rev-vdW-DF2 erred by 12% and RPBE by 5%. They take the lowest calculated coverage, which can be below the measured one. In r²SCAN+rVV10, eight changes of a work function, ionisation energy or electron affinity were off by a mean 38% (0.51 eV, against a mark of 25%), and 11 of 12 measured signs were right. The largest error was 87% (2.6 eV), for O on diamond, where the search found a rebuilt layer that the real surface needn't have. Against nine measured enthalpies of reactions among main-group gases, the bare electronic energies were off by a mean 2% (0.16 eV) in r²SCAN+rVV10, 8% in RPBE, 5% in rev-vdW-DF2 and 2% in HSE06. Against four of tungsten's fluorides, which also lack spin–orbit coupling, r²SCAN+rVV10 overbound by a mean 7% (0.9 eV). Removal energies haven't been checked against measurements, and aren't etch rates. They can jump by several eV between coverages, with how well the hole heals. Of about 1,600 whose remaining atoms another calculation also reached, a fifth were over 10% lower with the rest in its lowest known form. RPBE's removal energies can be far below the others'. In one test each on Si, TiN and HfO₂, relaxing the slabs in RPBE at its own volume raised them by 1, 5 and 19% (up to 0.65 eV), which closed under a fifth of that difference. A second search, twice as hard and from another seed, ended over 0.05 eV a cell above or below the first in 3 of 78 plain overlayers, and in 33 of 76 rebuilt layers. Those 33 differed by a median 3% of the mean reaction energy (0.04 eV), and four by over 10%. On the same structures and one k-point, VASP differed from our DFT code by a mean 0.7% in both 173 reaction energies (0.01 eV) and 100 removal energies (0.03 eV).", "lowest_structure_in_r²SCAN+rVV10": "The added atoms lie on the surface, and break none of its back bonds.", "reaction_energies_eV (negative is downhill)": [{"reaction": "1/2 F₂(g) → F(surface)", "mean_from_the_starting_surface": {"r²SCAN+rVV10": -2.65, "RPBE": -2.14, "rev-vdW-DF2": -2.44}, "methods_on_its_sign": "they agree", "mean_from_1_to_3_in_the_cell": {"r²SCAN+rVV10": -2.65, "RPBE": -2.12, "rev-vdW-DF2": -2.43}}, {"reaction": "F(g) → F(surface)", "mean_from_the_starting_surface": {"r²SCAN+rVV10": -3.51, "RPBE": -3.12, "rev-vdW-DF2": -3.62}, "methods_on_its_sign": "they agree"}, {"reaction": "HF(g) → F(surface) + 1/2 H₂(g)", "mean_from_the_starting_surface": {"r²SCAN+rVV10": 0.16, "RPBE": 0.56, "rev-vdW-DF2": 0.27}, "methods_on_its_sign": "they agree"}], "taking_off_an_atom": {"about": "The energy to take one atom of the surface into the gas, alone or with ligands from within 5 Å. PET-MAD-S ranked up to 12 unlike atoms that have enough within that reach, mostly with only their own and the nearest others, and DFT relaxed what the easiest of those left behind. That had no further search, so each value is an upper bound on its reaction's energy in this cell. A lone atom was taken from a modified site. Bonds and moves are net changes, since a like atom can drop into the hole. Only these products were tried.", "from_this_surface": [{"leaves_as": "IrF(g)", "its_unpaired_electrons_in_r²SCAN+rVV10": 2, "energy_eV": {"r²SCAN+rVV10": 8.33, "RPBE": 6.71, "rev-vdW-DF2": 8.16}, "methods_on_the_sign": "they agree", "bonds_cut": {"Ir–Ir": 9}, "its_ligands": "It had 1 of its 1 ligand already.", "atoms_tried": 3, "largest_move_of_the_rest_Å": 0.32}], "from_the_starting_surface": [{"leaves_as": "Ir(g)", "its_unpaired_electrons_in_r²SCAN+rVV10": 3, "energy_eV": {"r²SCAN+rVV10": 9.39, "RPBE": 8.04, "rev-vdW-DF2": 9.35}, "methods_on_the_sign": "they agree", "bonds_cut": {"Ir–Ir": 9}, "atoms_tried": 1, "largest_move_of_the_rest_Å": 0.05}]}, "the_modified_layer": {"about": "All in r²SCAN+rVV10, as means over each group. For the surface's own atoms, two numbers are the values before and after the modification. Bonds are judged by distance. A back bond joins two of the starting surface's atoms, other than H and terminal groups, and counts as broken once it's 25% longer or another atom has gone into it. ICOHP (more negative for a stronger covalent bond, and not a bond energy) and the bond order ICOBI come from our DFT code's own, still provisional projection, and compare only between bonds of the same elements. Bader's charges are left out where their basins are in doubt. Löwdin's depend on the projection, and show only trends.", "added_atoms": [{"atoms": "3 F, bonded to 1 Ir", "height_over_those_Å": 1.92, "Bader_charge_e": -0.55, "Löwdin_charge_e": -0.46, "F–Ir": {"length_Å": 1.918, "ICOHP_eV": -4.01, "ICOBI": 0.46}}], "lowest_and_highest_added_atom_over_the_starting_top_Å": [1.96, 1.96], "mean_distance_to_the_nearest_like_added_atom_Å": {"F": 2.86}, "the_surface's_atoms": [{"atoms": "3 Ir, bonded to 1 F of the added atoms", "rise_Å": 0.04, "Bader_charge_e": [-0.07, 0.37], "change_of_Löwdin_charge_e": 0.35, "back_bonds_an_atom": {"before": 9.0, "kept": 9.0}, "kept_back_bonds": {"to": "Ir", "length_Å": [2.699, 2.72], "ICOHP_eV": [-1.53, -1.44], "ICOBI": [0.277, 0.252]}}], "broken_back_bonds_in_the_cell": 0}, "levels_eV": {"work_function_before_and_after": {"r²SCAN+rVV10": [5.65, 6.82], "RPBE": [5.36, 6.45], "rev-vdW-DF2": [5.77, 6.86]}, "its_change": {"r²SCAN+rVV10": 1.17, "RPBE": 1.09, "rev-vdW-DF2": 1.09}}, "other_structures": {"others_that_r²SCAN+rVV10_relaxed_to_within_0.01_to_0.2_eV_a_cell": 3, "some_with_other_sites_or_bonds (which needn't be the next lowest)": [{"r²SCAN+rVV10_energy_above_this_one_eV_a_cell": 1.51, "added_atoms": "3 F bonded to 1 Ir. Broken bonds of the surface's own: 21. New ones: 21."}]}, "structure": {"about": "Relaxed in r²SCAN+rVV10, in Cartesian Å, and without its 36 deepest atoms.", "cell": [[9.391, 0.0, 0.0], [-4.695, 8.133, 0.0], [0.0, 0.0, 28.0]], "added": ["F -0.83 6.85 12.75", "F 1.65 5.42 12.75", "F -0.83 3.99 12.75"], "others": ["Ir -0.80 6.81 10.84", "Ir 1.60 5.42 10.84", "Ir -0.80 4.03 10.84", "Ir 8.61 1.33 10.78", "Ir 6.24 2.70 10.78", "Ir 1.54 0.01 10.78", "Ir 6.28 0.04 10.78", "Ir 3.92 1.38 10.78", "Ir 3.93 4.05 10.78", "Ir 3.93 6.79 10.78", "Ir 6.21 5.42 10.78", "Ir 1.59 2.67 10.78", "Ir 0.78 6.77 8.68", "Ir -1.55 5.42 8.68", "Ir 0.78 4.08 8.68", "Ir -1.56 2.73 8.64", "Ir -1.56 8.12 8.64", "Ir 3.11 5.42 8.64", "Ir 5.48 1.35 8.61", "Ir 7.82 0.00 8.61", "Ir 0.79 1.36 8.61", "Ir 5.48 4.07 8.61", "Ir -3.91 6.77 8.61", "Ir 3.12 2.71 8.61"]}, "run_times": ["r²SCAN+rVV10 relaxation of the starting surface in our DFT code, with other functionals' single points (60 atoms): 1,848 s on 16 vCPUs (AMD EPYC).", "r²SCAN+rVV10 relaxations of a gas in our DFT code, with other functionals' single points, 6 runs (1 to 2 atoms): 29 to 2,480 s each on 8 vCPUs (AMD EPYC, Intel Xeon).", "relaxations with the treatment undone, on the learned potential PET-MAD-S (1.6): 19 s on 32 vCPUs (AMD EPYC).", "r²SCAN+rVV10 relaxations of the surfaces that products leave behind, in our DFT code, with other functionals' single points, 2 runs (59 to 61 atoms): 904 to 1,747 s each on 32 vCPUs (AMD EPYC, Intel Xeon).", "basin hopping on the learned potentials PET-MAD-XS and PET-MAD-S (1.6), 2 runs (63 atoms): 804 to 882 s each on 16 vCPUs (AMD EPYC).", "r²SCAN+rVV10 relaxations of a coverage's candidates in our DFT code, with other functionals' single points (63 atoms): 3,972 s on 32 vCPUs (Intel Xeon).", "relaxations with a learned potential, and not DFT (63 atoms): 1 s on one shared H100.", "a look for atoms to remove, on the learned potential PET-MAD-S (1.6): 16 s on 32 vCPUs (AMD EPYC 9755)."]}